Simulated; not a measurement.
{"formula": "MnPdO6", "space_group": "P1", "property": "electric field gradients and quadrupole couplings", "method": {"name": "r²SCAN+rVV10", "program": "dft", "known_error": "In our tests on 74 crystals, none a known magnet or with a U, 83 quadrupole couplings lay typically 10% from the measured ones, but small ones can be far off, and in four salts with nearly degenerate d orbitals Fe's Mössbauer splittings were mostly 1.6 to 3 times too large."}, "notes": ["The gradients are for atoms at rest. Vzz is the tensor's principal value of largest size. A coupling is the size of eQVzz/h, for the isotope's tabulated quadrupole moment Q (Stone, IAEA, INDC(NDS)-0833, 2021). A site's number counts its element's sites in the structure's order.", "The gradients are those of the magnetic state, whose order, uneven filling of the orbitals or slight distortion can give a site a gradient or an asymmetry that the structure's symmetry forbids. Where it makes a site's atoms differ, the largest is given. An NQR line leaves out the hyperfine field of that order, which would split it.", "The remaining notes are on the crystal's structure and ground state.", "Without a U, the gap in r²SCAN+rVV10 of a compound with moments on an open d shell can be several times too narrow.", "r²SCAN+rVV10 can choose the wrong magnetic order, or give one to a crystal that really has none."], "caution": "Some of these results are doubtful; see the notes after them.", "structure": {"cell": {"a": 4.582, "b": 4.901, "c": 4.92, "alpha": 117.4, "beta": 100.11, "gamma": 100.8}, "sites": [["Mn", "1a", 0, 0, 0], ["Pd", "1a", 0.9627, 0.6265, 0.3496], ["O", "1a", 0.1766, 0.0289, 0.3879], ["O", "1a", 0.1936, 0.7324, 0.7819], ["O", "1a", 0.2181, 0.3666, 0.1082], ["O", "1a", 0.7295, 0.857, 0.6307], ["O", "1a", 0.7339, 0.5715, 0.9537], ["O", "1a", 0.7526, 0.1779, 0.2463]], "relaxed_in": "r²SCAN+rVV10", "starting_structure": "a calculated one from the Open Quantum Materials Database"}, "values": {"sites": {"Mn": {"Vzz_1e21_V_per_m2": 10.2, "asymmetry": 0.34, "Vzz_axis": "towards a neighbouring O", "isotope": "55Mn", "quadrupole_coupling_size_MHz": 81.2, "highest_NQR_line_MHz": 23.8}, "Pd": {"Vzz_1e21_V_per_m2": null}, "O1": {"Vzz_1e21_V_per_m2": -7.35, "asymmetry": 0.35, "isotope": "17O", "quadrupole_coupling_size_MHz": 4.55, "highest_NQR_line_MHz": 1.33}, "O2": {"Vzz_1e21_V_per_m2": 10.1, "asymmetry": 0.92, "isotope": "17O", "quadrupole_coupling_size_MHz": 6.27, "highest_NQR_line_MHz": 1.68}, "O3": {"Vzz_1e21_V_per_m2": 5.12, "asymmetry": 0.66, "isotope": "17O", "quadrupole_coupling_size_MHz": 3.17, "highest_NQR_line_MHz": 0.887}, "O4": {"Vzz_1e21_V_per_m2": -8.67, "asymmetry": 0.81, "isotope": "17O", "quadrupole_coupling_size_MHz": 5.37, "highest_NQR_line_MHz": 1.46}, "O5": {"Vzz_1e21_V_per_m2": 15.0, "asymmetry": 0.92, "isotope": "17O", "quadrupole_coupling_size_MHz": 9.28, "highest_NQR_line_MHz": 2.49}, "O6": {"Vzz_1e21_V_per_m2": -7.0, "asymmetry": 0.37, "isotope": "17O", "quadrupole_coupling_size_MHz": 4.33, "highest_NQR_line_MHz": 1.27}}}, "ground_state": {"method": "r²SCAN+rVV10", "program": "dft", "energy_above_hull_meV_per_atom": 578, "magnetic_order": "antiferromagnetic"}, "notes_on_the_results": {"notes": ["In 10²¹ V/m², Vzz comes out as +7.08 (asymmetry 0.62) at Pd. That isn't given as a value, since it's what is left of large parts that cancel, on which our codes have disagreed.", "By Löwdin's projections, Mn's d orbitals hold 5.10 electrons, and dxy + dx²−y² − (dxz + dyz)/2 − dz² is +0.23, with z along the axis of Vzz. These counts move charge from anions to cations, so they compare only between sites with like neighbours, and to about 0.03 electron. A positive imbalance makes Vzz more positive, but uneven p orbitals, which aren't counted, often outweigh it.", "Where the asymmetry is near 1, Vzz's sign and axis say little.", "The remaining notes are on the crystal's structure and ground state.", "The crystal's relaxation began in space group C2 with 8 atoms in the primitive cell, and didn't keep that symmetry.", "Started from a learned potential's guess instead, DFT relaxes the crystal into another form, with space group P1 and 11.27 Å³ per atom, which is 10 meV per atom lower, and which the energy above the hull doesn't count."]}, "run_times": {"this_property": ["r²SCAN+rVV10 single point with electric field gradients (16 atoms, 224 k-points, spin-polarised): 96 s on 16 vCPUs (AMD EPYC).", "r²SCAN+rVV10 single point (16 atoms, 224 k-points, spin-polarised): 95 s on 16 vCPUs (AMD EPYC).", "Together these used 51 vCPU-minutes."]}}